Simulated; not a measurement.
{"property": "adsorption energy", "adsorbate": "H", "adsorbate_name": "hydrogen atom", "adsorbate_formula": "H", "surface": "bare cubic TaN(100), distorted", "series": ["Adsorption of single atoms on bare cubic TaN(100), distorted, changing the element", "Adsorption of H on the bare (100) faces of cubic nitrides and carbides, changing the compound"], "definition": "The energy of the slab with one adsorbate, less those of the relaxed clean slab and the free adsorbate, so that a negative one means binding. It has no zero-point, thermal or spin–orbit term.", "method": "Plane-wave PAW DFT, with a dipole correction and Gaussian smearing of 0.2 eV, extrapolated to none. r²SCAN+rVV10 relaxed the slabs at a cutoff of 570 eV with a Γ-centred 3×3 mesh. rev-vdW-DF2, vdW-DF2 and RPBE each relaxed the lowest structure and its references again, with no search of its own (so a looser form may be lower in it) and with the slab scaled to its own lattice, at 510 eV (570 for vdW-DF2). The free adsorbate is in a box, at Γ with 0.01 eV of smearing. The DFT code's cutoffs are the middle of a smooth edge, and its single points have its search for lower electronic states. The slab's runs have no spin, and that with the adsorbate was tested for a magnetic state.", "slab": "The slab was cut from the bulk crystal, with 3 atomic layers. The lowest is held at the bulk's places. The best arrangements from annealing with the learned potential PET-MAD-S were at most 0.01 eV lower in DFT. Its cell has 48 Ta and 48 N, and one adsorbate on one side, which is 0.65 per nm².", "search": "The learned potential PET-MAD with D3 and another learned potential proposed poses from 128 starts and 32 further moves. DFT took a few steps in 6 trials, and went on to relax 2. The search didn't look for reactions with the surface or for sites beneath it, which may lie lower. Starts were put in contact, so a barrier may lie between the gas and a structure here.", "known_errors": "Against 5 measured energies of small molecules on RuO₂, IrO₂ and TiN, r²SCAN+rVV10 failed our check. It missed them by 0.47 eV on average (41% of their mean), mostly binding too strongly. The other methods' errors in the energies were 31% in rev-vdW-DF2, 17% in vdW-DF2 and 36% in RPBE. Against the RPA on its own structures, on Cu, Ru, Mo and TiN, r²SCAN+rVV10 bound molecules more strongly by 0.42 eV on average (44%, in 38 cases), and atoms and radicals by 0.45 eV (12%, in 17). rev-vdW-DF2 did so by 21% and 13%. In 70 random cases, two searches that were at least as thorough as this one differed by over 0.05 eV in five (by up to 1.2 eV, or about 50%), and in a sixth only one of them found a minimum with the molecule whole. So a lower structure is missed in a few per cent or more. In 25 cases, 1.3 to 2 times the area moved the energy by 0.02 eV on average (1%), and 0.19 at most. On ten metallic faces two more held layers moved CO's and O's energies by 0.06 eV on average (2%), and by 0.13 at most. ", "notes": ["Real cubic TaN has vacancies. This perfect, thin slab distorts, which lifts one top N in four and lowers the energy by about 0.17 eV for each top Ta. That pattern is this cell's, not a measured one, and an adsorbate can change it.", "The energies here count from a higher, metastable form."], "doubts": ["Some of these results are doubtful; see the notes after them."], "adsorption_energy_eV": {"r²SCAN+rVV10": -2.89, "rev-vdW-DF2": -2.89, "vdW-DF2": -2.95, "RPBE": -2.64}, "agreement": "The 4 functionals agree on the sign. They span 0.31 eV, or 11% of r²SCAN+rVV10's value.", "the_same_from_half_of_H2_eV": {"r²SCAN+rVV10": -0.56, "rev-vdW-DF2": -0.45, "vdW-DF2": -0.5, "RPBE": -0.35}, "in_r²SCAN+rVV10": {"geometry": {"about": "A bond here is a distance within 0.4 Å of the sum of two covalent radii, or 0.3 Å with H.", "binding": "It is bonded to 1 Ta of the surface.", "bonds_to_the_surface": {"adsorbate H to surface Ta (which had 5 N among its neighbours)": {"ang": [1.79], "bond_index_ICOBI": [0.75]}}, "height_of_its_lowest_H_over_the_outermost_N_ang": 1.84, "largest_move_in_the_slab_but_for_H_ang": {"N": 0.58}, "shortest_distance_to_its_periodic_images_ang": 12.41}, "parts_of_the_energy_eV": {"straining_the_slab": 0.35, "joining_the_two_in_those_shapes": -3.24}, "rVV10's_term_within_the_whole_eV": -0.02, "bader_charges_e": {"net_on_the_adsorbate's_atoms": -0.48, "at_its_closest_bonds_before_and_after": {"surface Ta (which had 5 N among its neighbours)": [1.81, 2.0]}}, "work_function_clean_and_covered_eV": [3.35, 3.54], "d_band_centre_of_the_clean_site_from_the_fermi_level_eV": {"Ta": 0.54}, "moments_muB": {"free_adsorbate": 1.0, "clean_slab": 0.0, "slab_with_the_adsorbate": 0.0, "of_which_on_the_adsorbate_by_hirshfeld": 0.0}, "vibrations": {"about": "Harmonic and unscaled. The slab is fixed. Modes against the surface are rough, and those under 100 cm⁻¹ aren't listed.", "adsorbed_per_cm": [1758, 641, 589], "change_of_zero_point_energy_on_adsorption_eV": 0.19}, "other_relaxed_structures": [{"binding": "It is bonded to 2 Ta of the surface.", "closest_bonds": ["adsorbate H to surface Ta (which had 5 N among its neighbours), 2.03 Å", "adsorbate H to surface Ta (which had 5 N among its neighbours), 2.04 Å"], "energy_from_the_same_zero_eV": -2.45}], "structure": {"about": "In Å, from the slab's nearest atom, with z along the outward normal.", "cell_ang": [[12.409, 0.0, 0.0], [0.0, 12.409, 0.0], [0.0, 0.0, 22.0]], "adsorbate": ["H 0.11 -0.08 1.78"], "nearest_atoms_of_the_slab": ["Ta 0.00 0.00 0.00", "N -1.59 -1.47 0.26", "N 1.65 -1.48 -0.07", "N -1.46 1.67 0.13", "N 1.62 1.65 -0.06", "Ta -0.04 -2.91 -0.18", "Ta -2.96 0.11 -0.20", "Ta 3.29 0.20 -0.17", "Ta -0.07 3.32 -0.17", "N 0.03 0.24 -2.34"]}}, "as_the_other_functionals_relaxed_it": {"rev-vdW-DF2": {"lattice_longer_by_percent": 0.4, "bond_from_its_H_to_Ta_ang": 1.8}, "vdW-DF2": {"lattice_longer_by_percent": 2.9, "bond_from_its_H_to_Ta_ang": 1.79, "clean_slab's_largest_move_from_r²SCAN+rVV10's_scaled_one_ang": 0.7, "note": "Relaxed again without the adsorbate, its slab ended 0.05 eV below its first form in this functional, and its energies count from that lower one."}, "RPBE": {"lattice_longer_by_percent": 1.2, "bond_from_its_H_to_Ta_ang": 1.8}}, "orbital_levels_from_the_vacuum_eV": {"about": "An empty level within 1.2 eV of the vacuum is left out.", "r²SCAN+rVV10": {"free_adsorbate": {"highest_filled": -7.98}}}, "notes_on_the_results": {"doubts": ["An atom of the slab more than 5 Å from the adsorbate moved by 0.6 Å, so the value may depend on the size of the cell."]}, "runs_below": "They are those on the slab with its adsorbate, and any that ran out of memory. The references' had like inputs, and are left out with their warnings. The first steps were stopped after six on purpose, which the DFT code can call a failure.", "run_times": ["run in the DFT code that needed more memory, 13 runs: 118 to 460 s each on 8 vCPUs (AMD EPYC).", "relaxations with a learned potential, and not DFT, 2 runs (97 atoms): 1 to 10 s each on one shared H100.", "anneals by molecular dynamics, and relaxations with a learned potential, and not DFT (97 atoms): 32 s on one shared H100.", "search for poses with the learned potential PET-MAD-S 1.6.0 and D3 (97 atoms): 338 s on 16 vCPUs (Intel Xeon).", "r²SCAN+rVV10 first steps from several poses in the DFT code, 2 runs (97 atoms): 514 to 960 s each on 16 vCPUs (AMD EPYC).", "r²SCAN+rVV10 relaxation, 2 runs (97 atoms): 192 to 278 s each on 16 vCPUs (AMD EPYC).", "r²SCAN+rVV10 forces at displaced structures, for vibrations, in the DFT code (97 atoms): 554 s on 16 vCPUs (AMD EPYC).", "run in the DFT code that needed more memory: 892 s on 16 vCPUs (AMD EPYC).", "r²SCAN+rVV10 single point (97 atoms): 2,863 s on 32 vCPUs (AMD EPYC).", "r²SCAN+rVV10 single point (97 atoms): 256 s on 16 vCPUs (AMD EPYC).", "rev-vdW-DF2 relaxation (97 atoms): 258 s on 16 vCPUs (AMD EPYC).", "rev-vdW-DF2 single point (97 atoms): 86 s on 16 vCPUs (AMD EPYC).", "vdW-DF2 relaxation (97 atoms): 370 s on 16 vCPUs (AMD EPYC).", "vdW-DF2 single point (97 atoms): 92 s on 16 vCPUs (AMD EPYC).", "RPBE relaxation (97 atoms): 372 s on 8 vCPUs (AMD EPYC).", "RPBE single point (97 atoms): 76 s on 16 vCPUs (AMD EPYC)."]}